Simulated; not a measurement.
{"series": "The ions of ScEt₃₋ₙ(OH)ₙ, in the gas", "what_changes": "the number of Et ligands that OH replaces, n", "about": "These values are gathered from the members' own records, and the series may have further members that aren't given here. A pair of members is compared in the methods that have both. The methods disagree on it if two put it in opposite orders, each by more than any stated margin, and it's otherwise too close to tell if one is within that margin. Signs are counted likewise. A percentage is null where the mean size is within the margin. Agreement between methods doesn't show that they're right.", "quantities": [{"quantity": "the vertical ionisation energy, in eV", "methods_and_checks": ["Single points in PySCF, in a triple-zeta basis with diffuse functions (quadruple zeta for CCSD(T)), on ωB97X-D3(BJ) structures, with a shared spin–orbit shift and, unless the value is vertical, zero-point energy. A member may never have been made. The check that follows covers only the members that are marked as within it. On 24 measured vertical ionisation energies of transition metals' compounds (d⁰ and d¹⁰ halides and oxides, metallocenes and two carbonyls), ωB97M-V is off by a mean of 0.22 eV (2.3%), which passes the limit of 5% that was set beforehand, as do its trends."], "members": [{"member": "ScEt3", "note": "ScEt3 has 3 further Sc–C contacts at a bonding distance (2.54, 2.55, 2.56 Å) and 3 further Sc–H contacts at a bonding distance (2.23, 2.24, 2.25 Å).", "ωB97M-V": 7.94, "PBE0-D3(BJ)": 7.58, "r²SCAN-D4": 7.37, "B2GP-PLYP-D3(BJ)": 7.77, "CCSD(T)": 7.95}, {"member": "ScEt2(OH)", "note": "ScEt2(OH) has 2 further Sc–C contacts at a bonding distance (2.58 Å) and 2 further Sc–H contacts at a bonding distance (2.21 Å).", "ωB97M-V": 8.07, "PBE0-D3(BJ)": 7.74, "r²SCAN-D4": 7.56, "B2GP-PLYP-D3(BJ)": 7.9, "CCSD(T)": 8.04}, {"member": "Sc(OH)3", "ωB97M-V": 10.77, "PBE0-D3(BJ)": 10.24, "r²SCAN-D4": 9.85, "B2GP-PLYP-D3(BJ)": 10.65, "CCSD(T)": 10.91}], "agreement": {"margin": 0.05, "all methods": {"on_each_member's_sign": {"agree": 3, "disagree": 0}, "on_each_pair's_order": {"agree": 3, "disagree": 0}}, "PBE0-D3(BJ) against ωB97M-V": {"on_each_member's_sign": {"agree": 3, "disagree": 0}, "on_each_pair's_order": {"agree": 3, "disagree": 0}, "mean_difference": -0.407, "mean_absolute_difference_as_percent_of_the_mean_size": 4.6, "mean_absolute_difference_in_changes_between_members_as_percent_of_their_mean_size": 7.1}, "r²SCAN-D4 against ωB97M-V": {"on_each_member's_sign": {"agree": 3, "disagree": 0}, "on_each_pair's_order": {"agree": 3, "disagree": 0}, "mean_difference": -0.667, "mean_absolute_difference_as_percent_of_the_mean_size": 7.5, "mean_absolute_difference_in_changes_between_members_as_percent_of_their_mean_size": 14.5}, "B2GP-PLYP-D3(BJ) against ωB97M-V": {"on_each_member's_sign": {"agree": 3, "disagree": 0}, "on_each_pair's_order": {"agree": 3, "disagree": 0}, "mean_difference": -0.153, "mean_absolute_difference_as_percent_of_the_mean_size": 1.7, "mean_absolute_difference_in_changes_between_members_as_percent_of_their_mean_size": 1.8}, "CCSD(T) against ωB97M-V": {"on_each_member's_sign": {"agree": 3, "disagree": 0}, "on_each_pair's_order": {"agree": 3, "disagree": 0}, "mean_difference": 0.04, "mean_absolute_difference_as_percent_of_the_mean_size": 0.7, "mean_absolute_difference_in_changes_between_members_as_percent_of_their_mean_size": 6.0}}}, {"quantity": "the adiabatic ionisation energy, in eV", "methods_and_checks": ["Single points in PySCF, in a triple-zeta basis with diffuse functions (quadruple zeta for CCSD(T)), on ωB97X-D3(BJ) structures, with a shared spin–orbit shift and, unless the value is vertical, zero-point energy. A member may never have been made. Each ion has the lowest form that any start reached. Other isomers weren't searched for, and may lie lower. The check that follows covers only the members that are marked as within it. On 23 measured adiabatic ionisation energies of transition metals' compounds (small oxides, carbonyls, Cp compounds and three monofluorides), ωB97M-V is off by a mean of 0.22 eV (2.9%), which passes the limit of 5% that was set beforehand, as do its trends."], "members": [{"member": "ScEt3", "note": "ScEt3 has 3 further Sc–C contacts at a bonding distance (2.54, 2.55, 2.56 Å) and 3 further Sc–H contacts at a bonding distance (2.23, 2.24, 2.25 Å).", "ωB97M-V": 7.16, "PBE0-D3(BJ)": 6.98, "r²SCAN-D4": 6.87, "B2GP-PLYP-D3(BJ)": 7.09, "CCSD(T)": 7.23}, {"member": "ScEt2(OH)", "note": "ScEt2(OH) has 2 further Sc–C contacts at a bonding distance (2.58 Å) and 2 further Sc–H contacts at a bonding distance (2.21 Å).", "ωB97M-V": 7.31, "PBE0-D3(BJ)": 7.15, "r²SCAN-D4": 7.03, "B2GP-PLYP-D3(BJ)": 7.24, "CCSD(T)": 7.35}, {"member": "Sc(OH)3", "ωB97M-V": 10.09, "PBE0-D3(BJ)": 9.85, "r²SCAN-D4": 9.66, "B2GP-PLYP-D3(BJ)": 10.19, "CCSD(T)": 10.29}], "agreement": {"margin": 0.05, "all methods": {"on_each_member's_sign": {"agree": 3, "disagree": 0}, "on_each_pair's_order": {"agree": 3, "disagree": 0}}, "PBE0-D3(BJ) against ωB97M-V": {"on_each_member's_sign": {"agree": 3, "disagree": 0}, "on_each_pair's_order": {"agree": 3, "disagree": 0}, "mean_difference": -0.193, "mean_absolute_difference_as_percent_of_the_mean_size": 2.4, "mean_absolute_difference_in_changes_between_members_as_percent_of_their_mean_size": 2.7}, "r²SCAN-D4 against ωB97M-V": {"on_each_member's_sign": {"agree": 3, "disagree": 0}, "on_each_pair's_order": {"agree": 3, "disagree": 0}, "mean_difference": -0.333, "mean_absolute_difference_as_percent_of_the_mean_size": 4.1, "mean_absolute_difference_in_changes_between_members_as_percent_of_their_mean_size": 5.1}, "B2GP-PLYP-D3(BJ) against ωB97M-V": {"on_each_member's_sign": {"agree": 3, "disagree": 0}, "on_each_pair's_order": {"agree": 3, "disagree": 0}, "mean_difference": -0.0133, "mean_absolute_difference_as_percent_of_the_mean_size": 1.0, "mean_absolute_difference_in_changes_between_members_as_percent_of_their_mean_size": 5.8}, "CCSD(T) against ωB97M-V": {"on_each_member's_sign": {"agree": 3, "disagree": 0}, "on_each_pair's_order": {"agree": 3, "disagree": 0}, "mean_difference": 0.103, "mean_absolute_difference_as_percent_of_the_mean_size": 1.3, "mean_absolute_difference_in_changes_between_members_as_percent_of_their_mean_size": 5.5}}}, {"quantity": "the adiabatic electron affinity, in eV", "methods_and_checks": ["Single points in PySCF, in a triple-zeta basis with diffuse functions (quadruple zeta for CCSD(T)), on ωB97X-D3(BJ) structures, with a shared spin–orbit shift and, unless the value is vertical, zero-point energy. A member may never have been made. Each ion has the lowest form that any start reached. Other isomers weren't searched for, and may lie lower. The check that follows covers only the members that are marked as within it. On 36 measured adiabatic electron affinities of transition metals' compounds (mostly oxides and carbonyls, with only two halides), ωB97M-V is off by a mean of 0.20 eV (9.8%), which passes the limit of 12% that was set beforehand, as do its trends."], "members": [{"member": "ScEt3", "note": "ScEt3 has 3 further Sc–C contacts at a bonding distance (2.54, 2.55, 2.56 Å) and 3 further Sc–H contacts at a bonding distance (2.23, 2.24, 2.25 Å). ScEt3⁻ has 3 stretched or broken Sc–H bonds (3.19, 3.34, 3.36 Å). So this value isn't comparable with an intact ion's.", "ωB97M-V": 0.27, "PBE0-D3(BJ)": 0.42, "r²SCAN-D4": 0.37, "B2GP-PLYP-D3(BJ)": 0.37, "CCSD(T)": 0.44}, {"member": "ScEt2(OH)", "note": "ScEt2(OH) has 2 further Sc–C contacts at a bonding distance (2.58 Å) and 2 further Sc–H contacts at a bonding distance (2.21 Å). ScEt2(OH)⁻ has 2 stretched or broken Sc–H bonds (3.33, 3.43 Å). So this value isn't comparable with an intact ion's.", "ωB97M-V": 0.24, "PBE0-D3(BJ)": 0.39, "r²SCAN-D4": 0.37, "B2GP-PLYP-D3(BJ)": 0.34, "CCSD(T)": 0.4}, {"member": "Sc(OH)3", "ωB97M-V": 0.13, "PBE0-D3(BJ)": 0.31, "r²SCAN-D4": 0.35, "B2GP-PLYP-D3(BJ)": 0.2, "CCSD(T)": 0.2}], "agreement": {"margin": 0.05, "all methods": {"on_each_member's_sign": {"agree": 3, "disagree": 0}, "on_each_pair's_order": {"agree": 0, "disagree": 0, "too_close_to_tell": 3}}, "PBE0-D3(BJ) against ωB97M-V": {"on_each_member's_sign": {"agree": 3, "disagree": 0}, "on_each_pair's_order": {"agree": 2, "disagree": 0, "too_close_to_tell": 1}, "mean_difference": 0.16, "mean_absolute_difference_as_percent_of_the_mean_size": 75.0, "mean_absolute_difference_in_changes_between_members_as_percent_of_their_mean_size": 21.4}, "r²SCAN-D4 against ωB97M-V": {"on_each_member's_sign": {"agree": 3, "disagree": 0}, "on_each_pair's_order": {"agree": 0, "disagree": 0, "too_close_to_tell": 3}, "mean_difference": 0.15, "mean_absolute_difference_as_percent_of_the_mean_size": 70.3, "mean_absolute_difference_in_changes_between_members_as_percent_of_their_mean_size": 85.7}, "B2GP-PLYP-D3(BJ) against ωB97M-V": {"on_each_member's_sign": {"agree": 3, "disagree": 0}, "on_each_pair's_order": {"agree": 2, "disagree": 0, "too_close_to_tell": 1}, "mean_difference": 0.09, "mean_absolute_difference_as_percent_of_the_mean_size": 42.2, "mean_absolute_difference_in_changes_between_members_as_percent_of_their_mean_size": 21.4}, "CCSD(T) against ωB97M-V": {"on_each_member's_sign": {"agree": 3, "disagree": 0}, "on_each_pair's_order": {"agree": 2, "disagree": 0, "too_close_to_tell": 1}, "mean_difference": 0.133, "mean_absolute_difference_as_percent_of_the_mean_size": 62.5, "mean_absolute_difference_in_changes_between_members_as_percent_of_their_mean_size": 71.4}}}, {"quantity": "the peak of the total cross section for ionisation by electrons, in Å²", "methods_and_checks": ["The binary-encounter-Bethe (BEB) model, on PySCF's Hartree–Fock orbitals with its threshold moved to DFT's ionisation energy, or on G₀W₀'s levels from ωB97X-D3(BJ). Both have core potentials beyond Ne. On 1 measured peak cross section of a transition metal's compound, BEB on Hartree–Fock's levels is off by 0.30 Å² (2.0%), but that is too few to judge."], "members": [{"member": "ScEt3", "note": "ScEt3 has 3 further Sc–C contacts at a bonding distance (2.54, 2.55, 2.56 Å) and 3 further Sc–H contacts at a bonding distance (2.23, 2.24, 2.25 Å).", "BEB on Hartree–Fock's levels": 21.5, "BEB on G₀W₀'s levels": 23.8}, {"member": "ScEt2(OH)", "note": "ScEt2(OH) has 2 further Sc–C contacts at a bonding distance (2.58 Å) and 2 further Sc–H contacts at a bonding distance (2.21 Å).", "BEB on Hartree–Fock's levels": 16.9, "BEB on G₀W₀'s levels": 19.1}, {"member": "Sc(OH)3", "BEB on Hartree–Fock's levels": 8.78, "BEB on G₀W₀'s levels": 10.2}], "agreement": {"BEB on G₀W₀'s levels against BEB on Hartree–Fock's levels": {"on_each_member's_sign": {"agree": 3, "disagree": 0}, "on_each_pair's_order": {"agree": 3, "disagree": 0}, "mean_difference": 1.97, "mean_absolute_difference_as_percent_of_the_mean_size": 12.5, "mean_absolute_difference_in_changes_between_members_as_percent_of_their_mean_size": 6.9}}}, {"quantity": "the mean static electronic polarisability, in Å³", "methods_and_checks": ["ωB97M-V without its VV10 term, in PySCF, with all electrons in x2c-TZVPPall and diffuse functions. The polarisability is the electronic part alone, from the dipole in small static fields. The check that follows covers only the members that are marked as within it. On 16 measured polarisabilities (of hydrides, halides, three metallocenes and OsO4), ωB97M-V is off by a mean of 0.31 Å³ (3.6%), which passes the limit of 6% that was set beforehand, as do its trends."], "members": [{"member": "ScEt3", "note": "ScEt3 has 3 further Sc–C contacts at a bonding distance (2.54, 2.55, 2.56 Å) and 3 further Sc–H contacts at a bonding distance (2.23, 2.24, 2.25 Å).", "ωB97M-V": 17.1}, {"member": "ScEt2(OH)", "note": "ScEt2(OH) has 2 further Sc–C contacts at a bonding distance (2.58 Å) and 2 further Sc–H contacts at a bonding distance (2.21 Å).", "ωB97M-V": 13.7}, {"member": "Sc(OH)3", "ωB97M-V": 6.79}]}]}